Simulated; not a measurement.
{"formula": "Rh2Ge", "space_group": "Pnma", "property": "optical response and colour of a metal", "method": {"name": "r²SCAN", "program": "dft", "known_error": "In our tests on 21 metals, its reflectance near 633 nm missed the measured one by 4 percentage points in the median, but by 19 to 28 in copper, TiN and AuAl₂, and in an earlier test by 38 in VN."}, "notes": ["The spectrum is that of independent particles, without local fields or spin–orbit coupling. The free electrons' damping isn't calculated, but taken as 0.1 eV. The transitions between bands are smeared by 0.1 eV, and their lifetimes, which would smooth peaks and dips, are left out.", "A reflectance is a flat surface's at normal incidence, and the colour is that of its mirror reflection in daylight. They and ε are means over polarisations. The film is free-standing and has that mean ε, and the sunlight is AM1.5G. The sphere is far smaller than the wavelength, and a value for a range is a mean over photon energy.", "The lowest plasmon is taken as the first energy at which ε₁ rises through zero with an ε₂ under 2, or under 5 if that zero is sharp. The strongest peak of energy loss can lie far higher. Over 8 eV ε₁ often grazes zero, so the plasmon can be many eV wide, and another zero could have counted. Its energy hasn't been tested against measurement."], "structure": {"cell": {"a": 5.496, "b": 4.009, "c": 7.574}, "sites": [["Rh", "4c", 0.0301, 0.25, 0.2034], ["Rh", "4c", 0.1617, 0.25, 0.5695], ["Ge", "4c", 0.2151, 0.25, 0.8951]], "relaxed_in": "r²SCAN", "starting_structure": "a measured one from the Crystallography Open Database"}, "values": {"unscreened_plasma_energy_of_free_electrons_eV": 3.01, "least_unscreened_plasma_energy_over_polarisations_eV": 2.78, "polarisation_of_plasmon_and_onset": "along c", "lowest_plasmon_eV": 22.49, "interband_onset_eV": null, "reflectance_percent": {"450 nm": 54, "550 nm": 56, "633 nm": 60, "650 nm": 60}, "permittivity_at_633_nm": {"ε1": -3.8, "ε2": 24}, "interband_ε2": {"0.5 eV": 69, "0.75 eV": 44, "1 eV": 45, "1.25 eV": 42, "1.5 eV": 36, "2 eV": 23, "3 eV": 14, "5 eV": 8.3}, "plasmonic_quality_−ε1/ε2_at_633_nm": 0.16, "colour_CIELAB": {"L*": 80, "a*": 2, "b*": 3, "C*": 3}, "sunlight_absorbed_by_an_opaque_piece_percent": 39, "daylight_through_a_10_nm_film_percent": 22, "width_of_hyperbolic_range_eV": 0.0, "absorption_of_a_small_sphere_in_water_um2_per_um3": {"400 to 700 nm": 15, "700 to 1350 nm": 3.8}, "mean_interband_ε2_from_800_to_2500_nm": 45}, "ground_state": {"method": "r²SCAN", "program": "dft", "energy_above_hull_meV_per_atom": 0, "magnetic_order": "none"}, "notes_on_the_results": {"notes": ["The DFT code found the electrons' ground state again for the spectrum, with its own PAW datasets, at the structure that an earlier build had relaxed. The spectrum's ε₁ includes, at each photon energy, the part from the empty bands above those that are summed, and from the atoms' cores where their datasets allow that.", "The free electrons' plasma energy is 3.01 eV (2.9 along a, 2.8 along b and 3.3 along c). The plasmon is given for light polarised along c, where the crystal conducts best. That polarisation's ε₁ first rises through zero at 3.32 eV, but with an ε₂ of 10 that is too damped to count as a plasmon. The lowest zero that is sharp, or has little loss, is the plasmon at 22.49 eV.", "For light polarised along c, the ε₂ of the transitions between bands is already over 1 at 0.3 eV, the lowest energy that is looked at, so no onset is given. A clear window, in which it stays under 1 just above the plasmon, is looked for only where the plasmon lies under 5 eV.", "At 633 nm, depending on the polarisation, it reflects 62% along a, 58% along b and 59% along c, a contrast of 4 points.", "The absorption of a small sphere of it in water has no strong, clear peak between 0.5 and 5 eV, but rises to 51 μm² per μm³ by 5 eV. The sphere's plasmon needs ε₁ near −3.5 and a small ε₂.", "From 6.00 eV to 7.62 eV, ε₁ is negative for one polarisation and positive for another, and that is the widest of several such stretches. But to count as hyperbolic it has to be larger in size than ε₂ in both, and no such range is 0.05 eV wide. Within that stretch it comes nearest at 6.32 eV, where ε is 1.0 + 7.9i along a, −1.1 + 7.2i along b and −0.25 + 7.4i along c."]}, "run_times": {"this_property": ["r²SCAN single point with independent-particle optics (12 atoms, 360 k-points, 94 empty bands, k·p interpolation between 180 of the k-points): 1.9 min on 16 vCPUs (Intel Xeon)."]}}